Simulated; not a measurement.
{"formula": "NaBi2Cl7", "space_group": "P-1", "property": "refractive index and optical absorption", "method": {"name": "r²SCAN with spin–orbit coupling, by independent particles, with the shift that would give HSE06's gap without the coupling, and without excitons, local fields or phonons", "program": "dft", "known_error": "In our tests it missed 15 measured gaps of compounds of Tl, Pb or Bi by 0.4 eV on average, mostly too low, and eight refractive indices were 4% too high."}, "notes": ["Each transition is smeared by 0.1 eV, which limits how well an onset is placed.", "The remaining notes are on the crystal's structure and ground state.", "Without spin–orbit coupling, the gap in r²SCAN+rVV10 of a compound of Pb, Bi or Po can be far wider than the real one, as it is in PbTe and Bi₂Te₃.", "With spin–orbit coupling a gap in r²SCAN+rVV10 is usually too narrow, so it needn't be nearer the real one than the gap without."], "values": {"refractive_index_at_long_wavelengths": 2.09, "electronic_permittivity": 4.36, "refractive_index_at_589_nm": 2.2, "refractive_index_at_589_nm_by_polarisation": {"at 27° from a": 2.17, "at 29° from c": 2.2, "at 12° from b": 2.21}, "birefringence_at_long_wavelengths": 0.031, "birefringence_at_589_nm": 0.039, "abbe_number": 13, "onset_of_direct_absorption_at_1_per_μm_eV": 3.64, "onset_above_band_gap_eV": 0.17, "onset_of_direct_absorption_at_10_per_μm_eV": 3.69, "direct_absorption_at_589_nm_per_μm": 0, "efficiency_of_an_ideal_solar_cell_0.5_μm_thick_by_direct_absorption_percent": 0.7}, "structure": {"cell": {"a": 6.864, "b": 8.478, "c": 10.557, "alpha": 75.06, "beta": 72.52, "gamma": 73.3}, "sites": [["Na", "2i", 0.0751, 0.1409, 0.1037], ["Bi", "2i", 0.3181, 0.6261, 0.1624], ["Bi", "2i", 0.4178, 0.2489, 0.5388], ["Cl", "2i", 0.0899, 0.2585, 0.7971], ["Cl", "2i", 0.1627, 0.3496, 0.3789], ["Cl", "2i", 0.2607, 0.4395, 0.0064], ["Cl", "2i", 0.28, 0.9517, 0.6131], ["Cl", "2i", 0.2999, 0.8706, 0.9571], ["Cl", "2i", 0.2991, 0.8783, 0.287], ["Cl", "2i", 0.3632, 0.5435, 0.6534]], "relaxed_in": "r²SCAN+rVV10", "starting_structure": "a calculated one from the Open Quantum Materials Database"}, "ground_state": {"method": "r²SCAN+rVV10", "program": "dft", "energy_above_hull_meV_per_atom": 26, "magnetic_order": "none"}, "notes_on_the_results": {"notes": ["Every transition is moved up by 0.58 eV, which without the coupling would make the least direct gap 4.51 eV, as in HSE06. The coupling narrows r²SCAN's least direct gap by 0.87 eV, to 3.06 eV, which the shift makes 3.64 eV. It narrows r²SCAN's band gap by 0.81 eV, and the same change turns the 4.28 eV in HSE06 into 3.48 eV.", "Up to 11 eV, the mean ε₂, smoothed by 0.1 eV, has peaks of 5.0 at 4.6 eV and 5.8 at 6.7 eV.", "Without the coupling, by the same functional and shift, absorption would reach 1 per μm at 4.51 eV, which is 0.23 eV above its band gap of 4.28 eV; the index at 589 nm would be 2.11; the Abbe number would be 19.2; a film's efficiency would be 0.0%."]}, "run_times": {"this_property": ["r²SCAN single point (20 atoms, 18 k-points): 9 s on 4 vCPUs (AMD EPYC).", "r²SCAN single point (20 atoms, 72 k-points): 22 s on 16 vCPUs (Intel Xeon).", "r²SCAN single point with band energies, 3 runs (20 atoms, 18 k-points): from 15 s (bands at 45 k-points) to 17 s (bands at 94 k-points) on 16 vCPUs, summing to 47 s.", "HSE06 single point with band energies (20 atoms, 12 k-points, bands at 6 k-points): 35 s on 16 vCPUs (Intel Xeon).", "r²SCAN+SOC single point with band energies (20 atoms, 18 k-points, with a search for the band edges over many further k-points): 25 s on 16 vCPUs (Intel Xeon).", "r²SCAN+SOC single point with independent-particle optics (20 atoms, 24 k-points, 192-point k-mesh for the optics, 372 bands): 9.2 min on 16 vCPUs (Intel Xeon).", "r²SCAN single point with independent-particle optics, 2 runs (20 atoms, 186 bands): 22 s (36 k-points, k·p interpolation between the k-points) and 75 s (24 k-points, 192-point k-mesh for the optics) on 16 vCPUs.", "Together these used 3.5 vCPU-hours."]}}